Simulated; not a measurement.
{"material": "amorphous Hf₈₅Sc₈Si₇ oxynitride with 12% N", "family": "amorphous high-κ oxides", "design": {"base": "Hf", "second": "Si", "second_percent": 7, "third": "Sc", "third_percent": 8, "fourth": null, "fourth_percent": 0, "nitrogen": 12}, "nominal_atomic_percent": {"Hf": 29.83, "N": 7.79, "O": 57.11, "Sc": 2.81, "Si": 2.46}, "method": "One cell of this glass, which learned potentials quenched from the melt and DFT then relaxed. One cell's values scatter about the glass's. Springs kept the hot anions from pairing. So fast a quench leaves more disorder than a real glass has, and the composition may really crystallise or unmix. VASP then calculated the cells in r²SCAN+rVV10 at one k-point, without spin. A cell counts as relaxed if no force is over 0.15 eV/Å. A learned potential proposes how the ions follow a strain or a field, and directions in which it slides are pinned. That can leave one cell's modulus a fifth too high. The moduli are Voigt's averages, an upper bound. Neighbours are counted within 1.32 times the cation's usual distance to its three nearest anions, and their means are over the cations. The mean bond length averages each kind of bond's median. The formation energy is from the elements' crystals and molecules, whose runs had their own cutoff and k-meshes, with no correction. The electrons' responses are plain r²SCAN's. The spectrum is of independent electrons on a finer mesh, with the empty bands raised by HSE06's shift. Tauc's line is fitted where α is 30,000 to 200,000 per cm, and no gap is given where it ends well below the cells' lowest transitions. The index is at 633 nm, from ε∞ in a finite field, with that spectrum's dispersion.", "check_against_measurements": {"summary": "Against measurements on dense films and bulk glasses of oxides and oxynitrides, this method's mean error, and its root-mean-square error in a change, were: density 1% low and 5% (45 cases); Young's modulus 18% low and 21% (29 cases); index 1% high and 3% (34 cases); dielectric constant κ 3% low and 37% (76 cases); Tauc gap 13% low and 23% (31 cases, and 1 with no value). Over amorphous materials of all sorts, they were 1% high and 2% for 50 bond lengths, and 1% high and 13% for 53 coordination numbers. No formation energy or thermal conductivity was compared.", "properties": {"density": {"bar": "met", "least_change_taken_as_resolved": "12%"}, "Young's modulus": {"bar": "missed, with an error in a change of 21% (23% among films), against a bar of 11% and 64% for predicting no change", "least_change_taken_as_resolved": "26%"}, "refractive index": {"bar": "missed, with an error in a change of 4.1% among films, against a bar of 3.5% and 19% for predicting no change", "least_change_taken_as_resolved": "7%"}, "dielectric constant κ": {"bar": "missed, with an error in a change of 37% (45% among films), against a bar of 15% and 90% for predicting no change", "least_change_taken_as_resolved": "57%"}, "Tauc gap": {"bar": "missed, with an error in a change of 23%, against a bar of 9% and 39% for predicting no change", "least_change_taken_as_resolved": "26%"}, "mean bond length": {"bar": "missed, with an error in a change of 2.7% among films, against a bar of 2% and 22% for predicting no change", "least_change_taken_as_resolved": "4%"}, "mean coordination number": {"bar": "missed, with an error in a change of 13% (15% among films), against a bar of 10% and 69% for predicting no change", "least_change_taken_as_resolved": "17%"}}}, "atoms_in_the_cell": {"Hf": 30, "N": 8, "O": 57, "Sc": 2, "Si": 3}, "density_g_per_cm3": 9.217, "youngs_modulus_gpa": 141.323, "mean_coordination": 6.4, "mean_bond_length_angstrom": 2.111, "formation_energy_ev_per_atom": -3.4, "static_dielectric_constant": 20.682, "refractive_index": 2.194, "tauc_gap_ev": 4.034, "bulk_modulus_gpa": 139.263, "shear_modulus_gpa": 53.094, "electronic_dielectric_constant": 4.633, "hse06_gap_between_levels_at_gamma_ev": 3.632, "failures": [], "structure_from_the_learned_potential": {"cubic_cell_side_angstrom": 10.591, "positions_angstrom": {"Hf": [[2.006, 1.353, 0.489], [8.95, 9.013, 9.771], [3.13, 10.292, 7.622], [1.019, 6.965, 1.9], [1.016, 3.999, 9.368], [3.021, 6.768, 7.35], [9.954, 4.323, 1.566], [6.919, 6.038, 1.043], [6.306, 0.099, 8.451], [5.812, 7.226, 8.828], [5.233, 1.11, 3.914], [0.542, 1.798, 3.632], [4.689, 8.593, 4.893], [4.312, 7.02, 2.055], [2.633, 9.926, 2.707], [3.621, 3.802, 1.95], [2.354, 5.765, 4.306], [8.398, 7.068, 3.753], [2.854, 3.114, 6.06], [0.211, 1.121, 7.499], [6.177, 1.718, 0.778], [3.909, 9.221, 10.309], [0.901, 8.758, 5.374], [9.818, 3.946, 5.767], [6.619, 9.119, 1.656], [8.105, 0.092, 5.172], [9.87, 9.685, 2.258], [7.679, 3.854, 8.861], [0.865, 7.189, 9.564], [9.241, 1.742, 10.496]], "N": [[0.581, 5.646, 0.347], [4.818, 9.122, 8.409], [4.662, 1.169, 7.98], [9.476, 3.815, 10.02], [7.164, 1.911, 4.434], [7.359, 1.928, 9.582], [7.945, 2.682, 1.561], [5.347, 7.669, 0.316]], "O": [[5.964, 10.325, 10.535], [4.68, 8.94, 2.749], [6.378, 0.395, 2.345], [2.35, 1.644, 2.698], [0.809, 10.302, 3.91], [5.174, 5.137, 1.6], [2.249, 3.412, 0.445], [9.863, 1.384, 5.734], [8.653, 10.379, 0.79], [9.86, 7.634, 8.508], [4.584, 2.338, 5.419], [3.068, 8.687, 6.177], [1.458, 5.721, 8.346], [5.032, 2.472, 2.385], [0.948, 10.486, 1.405], [5.722, 3.599, 8.024], [7.912, 7.88, 0.546], [0.652, 1.883, 9.553], [7.499, 8.702, 8.371], [9.383, 8.872, 5.603], [8.5, 5.609, 2.252], [3.647, 10.432, 4.396], [10.183, 7.85, 3.114], [2.548, 0.092, 9.49], [7.045, 7.411, 5.265], [3.035, 3.351, 8.245], [0.942, 9.837, 7.074], [1.074, 3.259, 4.96], [9.199, 5.888, 5.411], [3.054, 5.116, 6.148], [8.073, 9.112, 3.231], [4.638, 2.658, 10.339], [5.006, 7.089, 6.526], [3.629, 0.15, 1.12], [1.259, 6.853, 5.796], [2.413, 8.196, 8.856], [9.524, 0.196, 8.939], [0.306, 3.372, 7.427], [6.52, 7.211, 2.703], [9.407, 3.308, 3.737], [7.158, 6.132, 7.434], [2.67, 8.149, 1.082], [6.125, 10.015, 4.98], [4.227, 6.126, 8.753], [2.751, 5.774, 2.123], [4.198, 6.731, 4.125], [6.189, 4.786, 5.298], [9.215, 0.848, 3.26], [2.117, 1.343, 6.74], [2.07, 8.053, 3.58], [0.095, 2.385, 1.622], [3.184, 3.981, 3.874], [0.544, 5.366, 3.106], [6.921, 5.503, 9.77], [10.535, 8.345, 0.495], [7.454, 0.655, 6.903], [8.249, 3.548, 6.941]], "Sc": [[8.661, 7.454, 6.886], [6.402, 2.976, 6.11]], "Si": [[6.279, 6.166, 6.04], [4.488, 2.71, 8.694], [8.222, 2.248, 3.162]]}}, "structure_relaxed_by_dft": {"cubic_cell_side_angstrom": 10.569, "positions_angstrom": {"Hf": [[1.975, 1.342, 0.48], [8.935, 8.98, 9.753], [3.111, 10.244, 7.594], [1.008, 6.929, 1.884], [1.02, 4.01, 9.349], [3.013, 6.737, 7.313], [9.915, 4.291, 1.574], [6.92, 6.041, 1.074], [6.321, 0.128, 8.435], [5.802, 7.2, 8.807], [5.2, 1.119, 3.904], [0.529, 1.798, 3.643], [4.714, 8.551, 4.894], [4.291, 7.007, 2.052], [2.629, 9.915, 2.709], [3.634, 3.81, 1.907], [2.337, 5.683, 4.283], [8.377, 7.064, 3.774], [2.862, 3.094, 6.053], [0.211, 1.131, 7.475], [6.157, 1.722, 0.784], [3.915, 9.205, 10.276], [0.912, 8.719, 5.335], [9.8, 3.921, 5.752], [6.595, 9.12, 1.656], [8.083, 0.076, 5.114], [9.846, 9.662, 2.251], [7.661, 3.892, 8.848], [0.9, 7.207, 9.538], [9.215, 1.725, 10.452]], "N": [[0.562, 5.629, 0.32], [4.83, 9.114, 8.381], [4.66, 1.18, 7.977], [9.449, 3.809, 10.003], [7.149, 1.917, 4.426], [7.326, 1.93, 9.553], [7.924, 2.709, 1.55], [5.356, 7.681, 0.33]], "O": [[5.954, 10.314, 10.526], [4.665, 8.932, 2.752], [6.379, 0.414, 2.36], [2.338, 1.609, 2.716], [0.78, 10.281, 3.906], [5.169, 5.144, 1.599], [2.224, 3.402, 0.449], [9.866, 1.439, 5.69], [8.627, 10.371, 0.783], [9.859, 7.625, 8.485], [4.591, 2.314, 5.428], [3.062, 8.634, 6.148], [1.456, 5.725, 8.325], [5.025, 2.471, 2.389], [0.948, 10.435, 1.401], [5.707, 3.621, 8.028], [7.916, 7.881, 0.583], [0.638, 1.876, 9.515], [7.49, 8.667, 8.344], [9.355, 8.829, 5.569], [8.498, 5.617, 2.275], [3.634, 10.392, 4.415], [10.154, 7.828, 3.102], [2.541, 0.108, 9.46], [6.99, 7.399, 5.269], [3.021, 3.351, 8.233], [0.929, 9.823, 7.026], [1.093, 3.292, 4.938], [9.161, 5.875, 5.404], [3.056, 5.081, 6.137], [8.049, 9.112, 3.252], [4.62, 2.692, 10.344], [4.997, 7.03, 6.54], [3.614, 0.156, 1.112], [1.255, 6.81, 5.76], [2.417, 8.233, 8.776], [9.482, 0.188, 8.902], [0.322, 3.368, 7.402], [6.496, 7.208, 2.721], [9.394, 3.311, 3.715], [7.163, 6.09, 7.432], [2.667, 8.097, 1.034], [6.116, 10.002, 4.972], [4.183, 6.139, 8.783], [2.738, 5.74, 2.118], [4.152, 6.719, 4.126], [6.204, 4.727, 5.3], [9.18, 0.855, 3.245], [2.113, 1.34, 6.732], [2.045, 8.051, 3.526], [0.097, 2.343, 1.608], [3.215, 3.934, 3.852], [0.538, 5.335, 3.084], [6.891, 5.521, 9.775], [10.517, 8.328, 0.48], [7.446, 0.679, 6.857], [8.248, 3.535, 6.95]], "Sc": [[8.646, 7.443, 6.887], [6.409, 2.902, 6.147]], "Si": [[6.271, 6.112, 6.038], [4.473, 2.723, 8.69], [8.191, 2.261, 3.149]]}}, "run_times": ["melt and quench on the learned potential PET-MAD-S 1.6 (with VASP's single points, to correct its pressure), 6 runs (97 to 102 atoms): 6,273 to 10,234 s each on 4 vCPUs (AMD EPYC).", "r²SCAN+rVV10 relaxation in VASP, 6 runs (97 to 102 atoms): 388 to 1,663 s each on 16 vCPUs (AMD EPYC, Intel Xeon).", "r²SCAN response to a field in VASP, 4 runs (97 to 102 atoms): 2,013 to 4,810 s each on 16 vCPUs (AMD EPYC).", "r²SCAN+rVV10 force constants in VASP, 4 runs (97 to 102 atoms): 610 to 2,033 s each on 16 vCPUs (AMD EPYC, Intel Xeon).", "r²SCAN+rVV10 elastic constants in VASP, 6 runs (97 to 102 atoms): 929 to 1,859 s each on 16 vCPUs (AMD EPYC, Intel Xeon).", "HSE06 levels in VASP, 4 runs (97 to 102 atoms): 282 to 388 s each on 16 vCPUs (AMD EPYC).", "r²SCAN optical spectrum in VASP, 4 runs (97 to 102 atoms): 679 to 1,154 s each on 16 vCPUs (AMD EPYC, Intel Xeon)."]}